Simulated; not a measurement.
{"formula": "Cs2S2O3·H2O", "space_group": "C2/m", "property": "band gap", "method": {"name": "HSE06, without phonons or spin–orbit coupling, but for the values that name the coupling", "program": "dft"}, "notes": ["Coordinates of k are in the reciprocal axes of the conventional cell."], "values": {"band_gap_eV": 5.52, "gap_type": "indirect", "valence_top_at": "zone-boundary point k = (0.5, 0.5, 0)", "conduction_bottom_at": "Γ", "least_direct_gap_eV": 5.57, "least_direct_gap_at": "Γ", "band_gap_with_spin_orbit_eV": 5.52}, "structure": {"cell": {"a": 11.281, "b": 5.82, "c": 11.259, "beta": 95.15}, "sites": [["Cs", "4i", 0.1521, 0, 0.4215], ["Cs", "4i", 0.2289, 0, 0.8509], ["H", "8j", 0.0493, 0.1341, 0.1154], ["S", "4i", 0.4544, 0, 0.1296], ["S", "4i", 0.4665, 0, 0.3119], ["O", "4i", 0.1017, 0, 0.1206], ["O", "4i", 0.4055, 0, 0.6467], ["O", "8j", 0.0926, 0.2906, 0.6488]], "relaxed_in": "r²SCAN", "starting_structure": "a calculated one from the Materials Project"}, "ground_state": {"method": "r²SCAN", "program": "dft", "energy_above_hull_meV_per_atom": 28, "band_gap_eV": 4.66, "magnetic_order": "none"}, "notes_on_the_results": {"notes": ["Spin–orbit coupling doesn't change the gap in r²SCAN on this structure, and so is taken not to change HSE06's."], "on_the_method": {"known_error": "In our tests on crystals other than halides to which it gave 4 to 6 eV, HSE06 missed 14 measured band gaps by 0.4 eV on average, nearly always too narrow, and 28 edges of absorption by as much, either way."}}, "run_times": {"this_property": ["HSE06 single point with band energies (20 atoms, 24 k-points, bands at 5 k-points): 28 s on 16 vCPUs (AMD EPYC).", "r²SCAN+SOC single point with band energies (20 atoms, 24 k-points, with a search for the band edges over many further k-points): 16 s on 16 vCPUs (AMD EPYC).", "Together these used 12 vCPU-minutes.", "Of these, the runs added for a study of the band edges with spin–orbit coupling (methods run: r²SCAN+SOC) used 4.3 vCPU-minutes.", "A calculation may also rest on runs that weren't added for it."]}}